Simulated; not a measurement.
{"formula": "Ca2ZrTiGe2O10", "space_group": "P-1", "property": "Raman spectrum", "method": {"name": "harmonic modes at Γ, from force constants, Born charges and Raman tensors by perturbation theory in r²SCAN, with Placzek's formula for a powder's areas at 532 nm and 300 K, off resonance", "program": "The DFT code, with our own scripts for the modes, their symmetries and their areas", "known_error": "In our tests on 40 insulators, half of 110 measured Raman lines were met within 1.4%, and nine in ten within 7%; the line of largest area was the one that is measured strongest in 8 of 10 crystals (whose spectra we took from memory), and no efficiency was set against a measured one."}, "notes": ["Strongest means of largest area. Widths aren't calculated, and a narrow line may stand taller.", "Only a few kinds of bond are examined in naming a mode's motion, so it may also stretch others.", "The remaining notes are on the crystal's structure and ground state.", "In a wide-gap oxide of Ti, V, Nb, Ta, Mo or W, the gap in r²SCAN is typically 0 to 15% below the measured edge of absorption, by our tests."], "caution": "Some of these results are doubtful; see the notes after them.", "structure": {"cell": {"a": 5.479, "b": 5.728, "c": 7.316, "alpha": 104.93, "beta": 101.63, "gamma": 107.1}, "sites": [["Ca", "2i", 0.3356, 0.6772, 0.7063], ["Zr", "1a", 0, 0, 0], ["Ti", "1b", 0, 0, 0.5], ["Ge", "2i", 0.3248, 0.6865, 0.2538], ["O", "2i", 0.0921, 0.9405, 0.7389], ["O", "2i", 0.0769, 0.6773, 0.3764], ["O", "2i", 0.2855, 0.3766, 0.1091], ["O", "2i", 0.3187, 0.8858, 0.1101], ["O", "2i", 0.3821, 0.2315, 0.55]], "relaxed_in": "r²SCAN", "starting_structure": "a calculated one from the Materials Project"}, "values": {"lines_allowed_by_symmetry": 21, "strongest_line_cm-1": 497, "strongest_line_percent_of_area": 14, "strongest_line_efficiency_1e-9_per_cm_per_sr": 80, "total_efficiency_1e-9_per_cm_per_sr": 560, "lines": [{"frequency_cm-1": 110, "symmetry": "Ag", "area_percent_of_strongest": 15, "kinetic_energy_and_motion": "O 48%, Ca 34%, Ge 18%"}, {"frequency_cm-1": 116, "symmetry": "Ag", "area_percent_of_strongest": 24, "kinetic_energy_and_motion": "Ca 66%, O 19%"}, {"frequency_cm-1": 145, "symmetry": "Ag", "area_percent_of_strongest": 5, "kinetic_energy_and_motion": "O 44%, Ge 41%"}, {"frequency_cm-1": 163, "symmetry": "Ag", "area_percent_of_strongest": 14, "kinetic_energy_and_motion": "O 48%, Ge 35%, Ca 16%"}, {"frequency_cm-1": 201, "symmetry": "Ag", "area_percent_of_strongest": 6, "kinetic_energy_and_motion": "O 47%, Ge 35%, Ca 17%"}, {"frequency_cm-1": 229, "symmetry": "Ag", "area_percent_of_strongest": 12, "kinetic_energy_and_motion": "Ca 64%, Ge 20%, O 17%"}, {"frequency_cm-1": 256, "symmetry": "Ag", "area_percent_of_strongest": 27, "kinetic_energy_and_motion": "Ca 58%, O 32%"}, {"frequency_cm-1": 266, "symmetry": "Ag", "area_percent_of_strongest": 20, "kinetic_energy_and_motion": "O 79%, Ge 19%"}, {"frequency_cm-1": 299, "symmetry": "Ag", "area_percent_of_strongest": 16, "kinetic_energy_and_motion": "O 78%, Ge 15%"}, {"frequency_cm-1": 321, "symmetry": "Ag", "area_percent_of_strongest": 32, "kinetic_energy_and_motion": "O 90%"}, {"frequency_cm-1": 348, "symmetry": "Ag", "area_percent_of_strongest": 39, "kinetic_energy_and_motion": "O 93%"}, {"frequency_cm-1": 393, "symmetry": "Ag", "area_percent_of_strongest": 65, "kinetic_energy_and_motion": "O 90%"}, {"frequency_cm-1": 427, "symmetry": "Ag", "area_percent_of_strongest": 32, "kinetic_energy_and_motion": "O 89%"}, {"frequency_cm-1": 441, "symmetry": "Ag", "area_percent_of_strongest": 27, "kinetic_energy_and_motion": "O 84%"}, {"frequency_cm-1": 471, "symmetry": "Ag", "area_percent_of_strongest": 23, "kinetic_energy_and_motion": "O 88%"}, {"frequency_cm-1": 497, "symmetry": "Ag", "area_percent_of_strongest": 100, "kinetic_energy_and_motion": "O 94%"}, {"frequency_cm-1": 687, "symmetry": "Ag", "area_percent_of_strongest": 93, "kinetic_energy_and_motion": "O 93%"}, {"frequency_cm-1": 694, "symmetry": "Ag", "area_percent_of_strongest": 41, "kinetic_energy_and_motion": "O 88%; stretches Ge–O"}, {"frequency_cm-1": 758, "symmetry": "Ag", "area_percent_of_strongest": 42, "kinetic_energy_and_motion": "O 86%; stretches Ge–O"}, {"frequency_cm-1": 820, "symmetry": "Ag", "area_percent_of_strongest": 18, "kinetic_energy_and_motion": "O 98%; stretches Ge–O"}, {"frequency_cm-1": 873, "symmetry": "Ag", "area_percent_of_strongest": 50, "kinetic_energy_and_motion": "O 94%; stretches Ge–O"}], "optical_modes_by_where_symmetry_allows_them": {"Raman": "21Ag", "infrared": "24Au"}, "mean_electronic_permittivity": 3.94}, "ground_state": {"method": "r²SCAN", "program": "dft", "energy_above_hull_meV_per_atom": 5, "magnetic_order": "none"}, "notes_on_the_results": {"notes": ["The line at 687 cm⁻¹ is 93% as strong as the strongest, so a small error could make them change places.", "In the vibration at 497 cm⁻¹, with the largest move of an atom taken as 0.1 Å, the first-order changes of length include −0.01 to +0.03 Å for Ge–O (1.74 to 1.77 Å long, and changing most at 1.77), +0.02 to +0.05 Å for Ti–O (1.87 to 2.04 Å long, and changing most at 2.04), 0.00 to +0.04 Å for Zr–O (2.04 to 2.12 Å long, and changing most at 2.04) and −0.11 to 0.00 Å for Ca–O (2.29 to 2.72 Å long, and changing most at 2.29).", "For the three strongest lines, the sites with at least 15% of the kinetic energy are: O1 (47%) and O2 (20%) in the Ag line at 497 cm⁻¹; O1 (53%) and O5 (17%) in the Ag line at 687 cm⁻¹; O4 (44%), O1 (20%) and O2 (16%) in the Ag line at 393 cm⁻¹. An element's sites are numbered in the structure's order.", "A separate calculation of its harmonic spectrum, by frozen waves, found no imaginary mode at its own wavevectors."]}, "run_times": {"this_property": ["r²SCAN DFPT Γ-point phonons, permittivity and Born charges with their ground state (16 atoms, 60 k-points, further k-points of its own for the field's response): 52 s on 16 vCPUs (AMD EPYC).", "r²SCAN DFPT Raman tensors and χ⁽²⁾ with their ground state (16 atoms, 3×3×3 k-mesh, 48-point k-mesh for the density and further k-points of its own for the field's response): 4.2 min on 16 vCPUs (Intel Xeon).", "Together these used 82 vCPU-minutes."]}}